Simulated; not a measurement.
{"formula": "Tc", "space_group": "P6_3/mmc", "property": "the elastic constants, and the bulk, shear and Young's moduli", "method": {"name": "small strains, starting from the crystal as relaxed in r²SCAN+rVV10", "program": "our DFT code", "run_in": "r²SCAN+rVV10", "as_run": ["Our DFT code strained the relaxed crystal, in r²SCAN+rVV10."], "in_general": "The cell is strained slightly along each independent direction, its atoms are relaxed, and the elastic constants are read from the stresses, in the ground state's own method and magnetic order. The moduli are Hill's means for a dense polycrystal at 0 K. They say how a perfect crystal gives at first, and nothing of when it yields or breaks. Our DFT code, VASP or ABINIT gives the forces and stresses, and our own scripts fit the constants to them. Outside our DFT code they also relax the atoms, and they correct VASP's stress for its cutoff."}, "notes": ["Our DFT code strained the relaxed crystal, in r²SCAN+rVV10."], "values": {"bulk_modulus_in_GPa": 327, "shear_modulus_in_GPa": 136, "Young's_modulus_in_GPa": 358}, "structure": {"cell": {"a": 2.73, "c": 4.371}, "sites": [["Tc", "2c", "1/3", "2/3", 0.25]], "relaxed_in": "r²SCAN+rVV10", "starting_structure": "a measured one from the Crystallography Open Database"}, "notes_on_the_results": {"notes": ["Elastic constants in GPa (atoms relaxed under strains of about 2%, x along a and y in the plane of a and b): C₁₁ = 520, C₁₂ = 261, C₁₃ = 197, C₃₃ = 589, C₄₄ = 119.", "A polycrystal, by Hill's mean: bulk modulus 327 GPa, shear modulus 136 GPa, Young's modulus 358 GPa, Poisson's ratio 0.32."]}, "run_times": {"this_calculation": ["Our DFT code, r²SCAN+rVV10 relaxation in a fixed cell for the elastic constants, 4 runs (2 atoms, 17,100 k-points): from 5 s (1 step) to 2.9 min (8 steps) on 16 vCPUs, summing to 5.0 min."]}}